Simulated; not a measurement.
{"formula": "CsRb2AsS4", "space_group": "I-42m", "property": "band gap", "method": {"name": "HSE06, without phonons or spin–orbit coupling, but for the values that name the coupling", "program": "dft", "known_error": "In our tests on 150 semiconductors to which it gave 1 to 4 eV, HSE06 missed the measured gap by 0.3 eV on average, and was up to about 1 eV too narrow in ionic ones."}, "notes": ["Coordinates of k are in the reciprocal axes of the conventional cell."], "structure": {"cell": {"a": 8.118, "c": 8.582}, "sites": [["Cs", "2a", 0, 0, 0], ["Rb", "4d", 0, 0.5, 0.25], ["As", "2b", 0, 0, 0.5], ["S", "8i", 0.1579, 0.1579, 0.3604]], "relaxed_in": "r²SCAN+rVV10", "starting_structure": "a calculated one from the Alexandria database"}, "values": {"band_gap_eV": 3.27, "gap_type": "indirect", "valence_top_at": "zone-boundary point k = (0.5, 0.5, 0)", "conduction_bottom_at": "zone-boundary point k = (0, 0, 1)", "least_direct_gap_eV": 3.31, "least_direct_gap_at": "zone-boundary point k = (0, 0, 1)", "band_gap_with_spin_orbit_eV": 3.27}, "ground_state": {"method": "r²SCAN+rVV10", "program": "dft", "energy_above_hull_meV_per_atom": 97, "band_gap_eV": 2.4, "magnetic_order": "none"}, "notes_on_the_results": {"notes": ["Spin–orbit coupling doesn't change the gap in r²SCAN on this structure, and so is taken not to change HSE06's."]}, "run_times": {"this_property": ["HSE06 single point (8 atoms, 32 k-points): 13 s on 16 vCPUs (Intel Xeon).", "r²SCAN single point, 2 runs (8 atoms): 6 s (32 k-points) and 10 s (192 k-points) on 4 vCPUs (Intel Xeon).", "r²SCAN single point with band energies, 2 runs (8 atoms, 32 k-points): 5 s (bands at 7 k-points) and 9 s (bands at 37 k-points) on 4 vCPUs (Intel Xeon).", "r²SCAN+SOC single point with band energies (8 atoms, 32 k-points, with a search for the band edges over many further k-points): 25 s on 16 vCPUs (Intel Xeon).", "Together these used 12 vCPU-minutes.", "Of these, the runs added for a study of the band edges with spin–orbit coupling (methods run: r²SCAN, r²SCAN+SOC) used 8.7 vCPU-minutes.", "A calculation may also rest on runs that weren't added for it."]}}